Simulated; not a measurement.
{"material": "Pd₅B₂ on diamond(110)", "family": "contacts to diamond", "design": {"semiconductor": "diamond", "face": "(110)", "contact": "Pd5B2", "termination": null}, "name": "Pd₅B₂ on diamond(110)", "semiconductor": "diamond", "semiconductor_face": "(110)", "contact": "Pd5B2", "contact_structure": "relaxed from COD 1525620", "contact_space_group": "C2/c", "spin": "none, so any magnetic order is left out", "terminating_element": null, "segregated_element": null, "method": "Periodic cells of alternating semiconductor and contact, each with two interfaces and its own orientation of the contact, which takes the strain. The learned potential PET-MAD chose each cell's endings and arrangement. Our DFT code then relaxed all but the semiconductor's middle in r²SCAN (PAW, 480 eV). A barrier joins r²SCAN's Fermi level to the bulk's HSE06 band edges through the electrostatic potential in that middle, with spin–orbit coupling in the valence edge. It and the interface energy are means of the cell's two interfaces. The interface energy is against the bulk semiconductor and the strained contact, whose strain energy is the learned potential's, at the chemical potentials given, which are in the middle of any range that is left free, and against the pure element for any added atoms. That with no reservoir has each cell at the potentials that favour it least, of those that the two crystals allow. A relaxation has settled once its forces are under 0.12 eV/Å and the next step promises under 0.03 eV, or once they are under 0.35 eV/Å and two steps have gained under 0.03 eV.", "check_against_measurements": {"summary": "This method failed its comparison with measurements on such contacts. Against published hole barriers of 38 contacts on bare or terminated diamond, it was 0.62 eV off (root mean square), and 0.31 eV too high on average. The difference between two contacts or terminations was 0.66 eV off, which ties with the 0.67 eV of predicting none. Compounds and interface energies are unchecked. That comparison came before terminated faces were made to keep their order, and a rerun of most of those cases was no better. The calculated gap is 5.30 eV, against a measured 5.47 (as quoted by Baumann and Nemanich, Journal of Applied Physics 83, 2072, 1998). So these values are this method's, and aren't known to be a real contact's.", "properties": {}}, "notes": ["every interface is clean and at 0 K; the search lets the outer 3 to 4 Å of each crystal mix, which for a reactive metal can take up most or all of the contact, as that may be only 11 Å thick", "the search is short and can miss the lowest arrangement, and the barriers have no image lowering or band bending", "the k-mesh is shifted to leave out the zone's centre, so states at a band's very edge aren't sampled; a negative barrier means that the Fermi level lies in the band, and its size is rough", "VASP supplied the band edges' small steps from the k-mesh to the true extrema, and the spin–orbit shift"], "electron_barrier_eV": 4.31, "hole_barrier_eV": 0.99, "hse06_band_gap_eV": 5.3, "interface_energy_J_per_m2": 4.3, "interface_energy_with_no_reservoir_J_per_m2": 4.57, "values_are": "means over the cells", "cells_without_a_result": 0, "barrier_standard_error_eV": 0.1, "barrier_standard_error_is": "from the 0.14 eV by which such a contact's cells usually scatter", "chemical_potentials_against_the_elements_eV": {"C": 0.0, "Pd": -0.19, "B": -0.47}, "cells": [{"contact_face": "(100)", "contact_strains_percent": [1.4, -2.7], "area_angstrom2": 53.8, "formula": "C168B24Pd51", "electron_barrier_eV": 4.24, "hole_barrier_eV": 1.06, "interface_energy_J_per_m2": 4.35, "rough_electron_barriers_at_the_semiconductors_upper_and_lower_faces_from_the_field_in_its_middle_eV": [4.17, 4.31], "k_mesh": [6, 4, 1], "largest_force_eV_per_angstrom": 0.122, "relaxation_settled": true, "thickest_mixed_layer_angstrom": 0.0, "contact_atoms": 75, "contact_atoms_over_3.6_angstrom_from_the_semiconductors": 52, "structure_from_the_learned_potential": {"lattice_angstrom": [[5.035, 0.0, 0.0], [0.0, 10.682, 0.0], [-0.261, 4.293, 35.175]], "species": ["B", "B", "B", "B", "Pd", "Pd", "Pd", "Pd", "Pd", "Pd", "Pd", "Pd", "Pd", "Pd", "Pd", "B", "B", "B", "B", "C", "C", "C", "C", "C", "C", "C", "C", "C", "C", "C", "C", "C", "C", "C", "C", "C", "C", "C", "C", "C", "C", "C", "C", "C", "C", "C", "C", "C", "C", "C", "C", "C", "C", "C", "C", "C", "C", "C", "C", "C", "C", "C", "C", "C", "C", "C", "C", "C", "C", "C", "C", "C", "C", "C", "C", "C", "C", "C", "C", "C", "C", "C", "C", "C", "C", "C", "C", "C", "C", "C", "C", "C", "C", "C", "C", "C", "C", "C", "C", "C", "C", "C", "C", "C", "C", "C", "C", "C", "C", "C", "C", "C", "C", "C", "C", "C", "C", "C", "C", "C", "C", "C", "C", "C", "C", "C", "C", "C", "C", "C", "C", "C", "C", "C", "C", "C", "C", "C", "C", "C", "C", "C", "C", "C", "C", "C", "C", "C", "C", "C", "C", "C", "C", "C", "C", "C", "C", "C", "C", "C", "C", "C", "C", "C", "C", "C", "C", "C", "C", "C", "C", "C", "C", "C", "C", "C", "C", "C", "C", "C", "C", "C", "C", "C", "C", "C", "C", "B", "B", "B", "B", "Pd", "Pd", "Pd", "Pd", "Pd", "Pd", "Pd", "Pd", "Pd", "Pd", "Pd", "B", "B", "Pd", "B", "B", "Pd", "Pd", "Pd", "Pd", "Pd", "Pd", "Pd", "Pd", "B", "B", "B", "B", "Pd", "Pd", "Pd", "Pd", "Pd", "Pd", "Pd", "Pd", "Pd", "Pd", "Pd", "Pd", "B", "B", "B", "B", "Pd", "Pd", "Pd", "Pd", "Pd", "Pd", "Pd", "Pd"], "cartesian_positions_angstrom": [[2.92, 1.588, -13.996], [0.871, 9.598, -13.797], [2.88, 6.907, -13.709], [0.802, 4.25, -13.712], [4.913, 0.825, -13.787], [3.938, 8.8, -13.648], [3.867, 3.43, -13.587], [4.8, 6.101, -13.414], [1.599, 7.962, -12.395], [1.506, 2.628, -12.417], [2.443, 0.153, -12.422], [2.101, 5.22, -12.107], [4.97, 10.26, -11.424], [4.148, 7.56, -11.066], [4.637, 4.17, -10.995], [1.2, 1.076, -10.929], [2.646, 3.475, -10.872], [3.258, 0.359, -10.451], [2.061, 7.612, -10.414], [1.207, 1.8, -9.512], [2.468, 2.673, -9.488], [4.937, 2.606, -9.482], [2.418, 6.281, -9.463], [3.682, 1.699, -9.475], [1.438, 8.864, -9.45], [0.116, 9.666, -9.445], [1.174, 5.425, -9.448], [2.676, 9.824, -9.415], [3.737, 5.433, -9.425], [4.967, 6.255, -9.421], [3.883, 8.89, -9.369], [1.214, 4.43, -8.247], [2.489, 3.563, -8.223], [4.98, 3.552, -8.238], [1.27, 0.875, -8.218], [0.036, 10.668, -8.215], [3.732, 4.463, -8.213], [3.78, 0.876, -8.165], [0.017, 7.154, -8.168], [3.802, 7.994, -8.149], [1.312, 8.019, -8.134], [2.551, 10.672, -8.15], [2.529, 7.118, -8.121], [1.244, 1.769, -6.946], [2.502, 2.655, -6.952], [3.789, 1.783, -6.932], [5.027, 2.678, -6.94], [1.247, 5.33, -6.942], [0.004, 6.226, -6.926], [0.017, 9.787, -6.924], [3.767, 5.337, -6.923], [2.515, 6.216, -6.909], [1.272, 8.904, -6.899], [3.785, 8.907, -6.909], [2.524, 9.796, -6.898], [2.516, 3.55, -5.686], [1.266, 0.885, -5.665], [3.772, 4.448, -5.668], [5.041, 0.004, -5.674], [5.031, 3.561, -5.671], [1.258, 4.439, -5.682], [3.776, 0.891, -5.668], [5.038, 7.116, -5.662], [2.524, -0.005, -5.648], [1.262, 8.006, -5.655], [2.524, 7.121, -5.653], [3.787, 8.013, -5.66], [2.521, 2.669, -4.412], [1.26, 1.785, -4.412], [3.777, 5.344, -4.405], [0.005, 9.796, -4.406], [3.781, 1.779, -4.41], [5.039, 6.23, -4.406], [1.258, 8.896, -4.402], [2.514, 6.228, -4.404], [1.257, 5.334, -4.412], [0.001, 2.67, -4.409], [2.519, 9.786, -4.394], [3.783, 8.899, -4.404], [0.0, 7.121, -3.147], [3.777, 4.451, -3.147], [0.0, 0.0, -3.147], [3.777, 8.011, -3.147], [0.0, 3.561, -3.147], [3.777, 0.89, -3.147], [2.518, 7.121, -3.147], [1.259, 4.451, -3.147], [2.518, 0.0, -3.147], [1.259, 8.011, -3.147], [2.518, 3.561, -3.147], [1.259, 0.89, -3.147], [1.259, 8.902, -1.888], [0.0, 6.231, -1.888], [1.259, 1.78, -1.888], [0.0, 9.792, -1.888], [1.259, 5.341, -1.888], [0.0, 2.67, -1.888], [3.777, 8.902, -1.888], [2.518, 6.231, -1.888], [3.777, 1.78, -1.888], [2.518, 9.792, -1.888], [3.777, 5.341, -1.888], [2.518, 2.67, -1.888], [2.518, 0.0, -0.629], [1.259, 8.011, -0.629], [2.518, 3.561, -0.629], [1.259, 0.89, -0.629], [2.518, 7.121, -0.629], [1.259, 4.451, -0.629], [0.0, 0.0, -0.629], [3.777, 8.011, -0.629], [0.0, 3.561, -0.629], [3.777, 0.89, -0.629], [0.0, 7.121, -0.629], [3.777, 4.451, -0.629], [3.777, 1.78, 0.629], [2.518, 9.792, 0.629], [3.777, 5.341, 0.629], [2.518, 2.67, 0.629], [3.777, 8.902, 0.629], [2.518, 6.231, 0.629], [1.259, 1.78, 0.629], [0.0, 9.792, 0.629], [1.259, 5.341, 0.629], [0.0, 2.67, 0.629], [1.259, 8.902, 0.629], [0.0, 6.231, 0.629], [0.0, 3.561, 1.888], [3.777, 0.89, 1.888], [0.0, 7.121, 1.888], [3.777, 4.451, 1.888], [0.0, 0.0, 1.888], [3.777, 8.011, 1.888], [2.518, 3.561, 1.888], [1.259, 0.89, 1.888], [2.518, 7.121, 1.888], [1.259, 4.451, 1.888], [2.518, 0.0, 1.888], [1.259, 8.011, 1.888], [1.259, 5.341, 3.147], [0.0, 2.67, 3.147], [1.259, 8.902, 3.147], [0.0, 6.231, 3.147], [1.259, 1.78, 3.147], [0.0, 9.792, 3.147], [3.777, 5.341, 3.147], [2.518, 2.67, 3.147], [3.777, 8.902, 3.147], [2.518, 6.231, 3.147], [3.777, 1.78, 3.147], [2.518, 9.792, 3.147], [0.008, 7.137, 4.381], [2.53, 7.135, 4.396], [3.775, 4.45, 4.393], [1.257, 4.438, 4.388], [3.784, 8.017, 4.392], [1.274, 8.005, 4.402], [0.008, -0.003, 4.412], [2.511, 3.558, 4.407], [5.022, 3.552, 4.412], [2.519, 10.676, 4.426], [3.771, 0.889, 4.425], [1.255, 0.894, 4.43], [0.038, 6.232, 5.593], [1.276, 5.36, 5.594], [3.782, 5.384, 5.624], [2.546, 6.239, 5.64], [0.016, 9.76, 5.675], [3.811, 8.884, 5.675], [1.286, 8.885, 5.699], [2.473, 2.693, 5.702], [2.513, 9.766, 5.695], [1.221, 1.794, 5.718], [5.0, 2.671, 5.721], [3.734, 1.807, 5.721], [3.73, 4.515, 6.841], [4.976, 3.704, 6.872], [4.968, 10.663, 6.88], [3.733, 0.805, 6.883], [1.172, 4.562, 6.895], [1.361, 7.915, 6.943], [3.909, 7.927, 6.903], [0.145, 7.035, 6.918], [2.642, 7.138, 6.922], [2.475, 3.666, 6.963], [2.463, 10.668, 6.956], [1.179, 0.868, 6.992], [0.592, 5.753, 7.933], [2.789, 2.902, 8.314], [2.583, 9.93, 8.382], [0.918, 1.617, 8.443], [4.561, 9.21, 8.482], [3.434, 5.823, 8.528], [4.763, 3.418, 8.925], [3.797, 1.085, 8.957], [1.951, 8.162, 9.43], [1.341, 0.116, 9.941], [1.113, 5.529, 9.95], [1.985, 2.752, 10.158], [4.544, 7.418, 10.954], [3.652, 10.045, 11.206], [3.588, 4.738, 11.208], [2.587, 6.629, 11.036], [0.561, 9.248, 11.233], [4.623, 2.04, 11.398], [0.55, 3.945, 11.408], [2.662, 1.221, 11.619], [1.195, 0.077, 12.682], [1.232, 5.466, 12.667], [1.953, 8.104, 12.365], [1.918, 2.795, 12.827], [3.708, 0.855, 13.724], [3.734, 6.23, 13.593], [4.477, 8.845, 13.605], [4.428, 3.574, 13.695], [3.108, 7.774, 14.874], [3.048, 2.442, 14.962], [0.109, 10.401, 14.887], [0.095, 5.146, 14.879], [1.09, 1.596, 15.203], [1.14, 7.013, 15.06], [2.083, 9.628, 15.099], [2.035, 4.329, 15.194], [3.746, 0.864, 16.43], [3.782, 6.241, 16.32], [4.471, 8.894, 16.375], [4.446, 3.551, 16.372], [1.115, 0.104, 17.662], [1.1, 5.498, 17.59], [2.076, 8.163, 17.595], [2.043, 2.793, 17.602], [3.076, 10.017, 17.894], [3.065, 4.679, 17.762], [0.083, 1.98, 17.848], [0.117, 7.381, 17.878], [3.724, 0.89, 19.15], [3.693, 6.256, 19.033], [4.456, 8.933, 19.142], [4.445, 3.564, 19.053], [1.206, 1.651, 20.079], [1.198, 7.025, 20.037], [1.928, 9.676, 20.241], [1.94, 4.292, 20.027]]}, "structure_relaxed_in_r2scan": {"lattice_angstrom": [[5.035, 0.0, 0.0], [0.0, 10.682, 0.0], [-0.269, 4.33, 35.192]], "species": ["B", "B", "B", "B", "Pd", "Pd", "Pd", "Pd", "Pd", "Pd", "Pd", "Pd", "Pd", "Pd", "Pd", "B", "B", "B", "B", "C", "C", "C", "C", "C", "C", "C", "C", "C", "C", "C", "C", "C", "C", "C", "C", "C", "C", "C", "C", "C", "C", "C", "C", "C", "C", "C", "C", "C", "C", "C", "C", "C", "C", "C", "C", "C", "C", "C", "C", "C", "C", "C", "C", "C", "C", "C", "C", "C", "C", "C", "C", "C", "C", "C", "C", "C", "C", "C", "C", "C", "C", "C", "C", "C", "C", "C", "C", "C", "C", "C", "C", "C", "C", "C", "C", "C", "C", "C", "C", "C", "C", "C", "C", "C", "C", "C", "C", "C", "C", "C", "C", "C", "C", "C", "C", "C", "C", "C", "C", "C", "C", "C", "C", "C", "C", "C", "C", "C", "C", "C", "C", "C", "C", "C", "C", "C", "C", "C", "C", "C", "C", "C", "C", "C", "C", "C", "C", "C", "C", "C", "C", "C", "C", "C", "C", "C", "C", "C", "C", "C", "C", "C", "C", "C", "C", "C", "C", "C", "C", "C", "C", "C", "C", "C", "C", "C", "C", "C", "C", "C", "C", "C", "C", "C", "C", "C", "C", "B", "B", "B", "B", "Pd", "Pd", "Pd", "Pd", "Pd", "Pd", "Pd", "Pd", "Pd", "Pd", "Pd", "B", "B", "Pd", "B", "B", "Pd", "Pd", "Pd", "Pd", "Pd", "Pd", "Pd", "Pd", "B", "B", "B", "B", "Pd", "Pd", "Pd", "Pd", "Pd", "Pd", "Pd", "Pd", "Pd", "Pd", "Pd", "Pd", "B", "B", "B", "B", "Pd", "Pd", "Pd", "Pd", "Pd", "Pd", "Pd", "Pd"], "cartesian_positions_angstrom": [[2.953, 1.601, -13.971], [0.856, 9.627, -13.878], [2.881, 6.92, -13.716], [0.84, 4.26, -13.724], [4.945, 0.855, -13.793], [3.941, 8.82, -13.677], [3.898, 3.475, -13.626], [4.822, 6.144, -13.507], [1.619, 7.992, -12.407], [1.54, 2.637, -12.409], [2.454, 0.148, -12.425], [2.059, 5.244, -12.112], [4.957, 10.273, -11.445], [4.15, 7.562, -11.089], [4.602, 4.205, -11.012], [1.237, 1.022, -10.889], [2.658, 3.484, -10.842], [3.279, 0.393, -10.455], [2.071, 7.62, -10.428], [1.207, 1.805, -9.508], [2.471, 2.673, -9.471], [4.936, 2.609, -9.467], [2.43, 6.284, -9.449], [3.681, 1.714, -9.477], [1.436, 8.869, -9.456], [0.11, 9.666, -9.458], [1.19, 5.448, -9.408], [2.673, 9.829, -9.416], [3.744, 5.424, -9.41], [4.973, 6.256, -9.412], [3.878, 8.885, -9.378], [1.213, 4.438, -8.242], [2.484, 3.568, -8.22], [4.981, 3.554, -8.233], [1.26, 0.882, -8.21], [0.035, 10.667, -8.222], [3.735, 4.457, -8.208], [3.783, 0.878, -8.168], [0.017, 7.157, -8.159], [3.8, 7.997, -8.15], [1.308, 8.025, -8.144], [2.544, 10.683, -8.153], [2.529, 7.12, -8.121], [1.251, 1.781, -6.948], [2.506, 2.671, -6.948], [3.782, 1.783, -6.931], [5.026, 2.672, -6.94], [1.247, 5.334, -6.933], [0.004, 6.226, -6.922], [0.014, 9.791, -6.926], [3.77, 5.337, -6.924], [2.517, 6.217, -6.91], [1.274, 8.91, -6.902], [3.784, 8.909, -6.903], [2.526, 9.799, -6.902], [2.514, 3.558, -5.679], [1.258, 0.897, -5.671], [3.774, 4.446, -5.669], [5.038, 0.009, -5.67], [5.032, 3.56, -5.674], [1.254, 4.443, -5.674], [3.777, 0.898, -5.663], [5.037, 7.119, -5.658], [2.52, 0.007, -5.657], [1.262, 8.009, -5.654], [2.518, 7.115, -5.652], [3.78, 8.01, -5.654], [2.516, 2.673, -4.411], [1.259, 1.783, -4.408], [3.776, 5.339, -4.406], [-0.0, 9.794, -4.409], [3.776, 1.783, -4.406], [5.037, 6.227, -4.404], [1.258, 8.904, -4.403], [2.516, 6.227, -4.402], [1.258, 5.337, -4.409], [-0.001, 2.671, -4.41], [2.518, 9.794, -4.401], [3.777, 8.904, -4.401], [0.0, 7.121, -3.147], [3.777, 4.451, -3.147], [0.0, 0.0, -3.147], [3.777, 8.011, -3.147], [0.0, 3.561, -3.147], [3.777, 0.89, -3.147], [2.518, 7.121, -3.147], [1.259, 4.451, -3.147], [2.518, 0.0, -3.147], [1.259, 8.011, -3.147], [2.518, 3.561, -3.147], [1.259, 0.89, -3.147], [1.259, 8.902, -1.888], [0.0, 6.231, -1.888], [1.259, 1.78, -1.888], [0.0, 9.792, -1.888], [1.259, 5.341, -1.888], [0.0, 2.67, -1.888], [3.777, 8.902, -1.888], [2.518, 6.231, -1.888], [3.777, 1.78, -1.888], [2.518, 9.792, -1.888], [3.777, 5.341, -1.888], [2.518, 2.67, -1.888], [2.518, 0.0, -0.629], [1.259, 8.011, -0.629], [2.518, 3.561, -0.629], [1.259, 0.89, -0.629], [2.518, 7.121, -0.629], [1.259, 4.451, -0.629], [0.0, 0.0, -0.629], [3.777, 8.011, -0.629], [0.0, 3.561, -0.629], [3.777, 0.89, -0.629], [0.0, 7.121, -0.629], [3.777, 4.451, -0.629], [3.777, 1.78, 0.629], [2.518, 9.792, 0.629], [3.777, 5.341, 0.629], [2.518, 2.67, 0.629], [3.777, 8.902, 0.629], [2.518, 6.231, 0.629], [1.259, 1.78, 0.629], [0.0, 9.792, 0.629], [1.259, 5.341, 0.629], [0.0, 2.67, 0.629], [1.259, 8.902, 0.629], [0.0, 6.231, 0.629], [0.0, 3.561, 1.888], [3.777, 0.89, 1.888], [0.0, 7.121, 1.888], [3.777, 4.451, 1.888], [0.0, 0.0, 1.888], [3.777, 8.011, 1.888], [2.518, 3.561, 1.888], [1.259, 0.89, 1.888], [2.518, 7.121, 1.888], [1.259, 4.451, 1.888], [2.518, 0.0, 1.888], [1.259, 8.011, 1.888], [1.259, 5.341, 3.147], [0.0, 2.67, 3.147], [1.259, 8.902, 3.147], [0.0, 6.231, 3.147], [1.259, 1.78, 3.147], [0.0, 9.792, 3.147], [3.777, 5.341, 3.147], [2.518, 2.67, 3.147], [3.777, 8.902, 3.147], [2.518, 6.231, 3.147], [3.777, 1.78, 3.147], [2.518, 9.792, 3.147], [0.008, 7.132, 4.386], [2.526, 7.131, 4.395], [3.774, 4.446, 4.4], [1.261, 4.443, 4.39], [3.782, 8.013, 4.395], [1.27, 8.009, 4.401], [0.001, -0.004, 4.416], [2.51, 3.555, 4.411], [5.027, 3.56, 4.412], [2.514, 10.676, 4.425], [3.768, 0.887, 4.426], [1.249, 0.893, 4.429], [0.026, 6.232, 5.596], [1.269, 5.358, 5.602], [3.781, 5.383, 5.626], [2.54, 6.237, 5.64], [0.011, 9.751, 5.672], [3.808, 8.878, 5.671], [1.282, 8.881, 5.702], [2.478, 2.687, 5.704], [2.517, 9.762, 5.683], [1.224, 1.788, 5.714], [5.004, 2.668, 5.718], [3.744, 1.802, 5.722], [3.734, 4.509, 6.848], [4.979, 3.7, 6.856], [4.977, 10.653, 6.88], [3.736, 0.79, 6.876], [1.176, 4.558, 6.89], [1.342, 7.909, 6.907], [3.881, 7.934, 6.896], [0.126, 7.034, 6.914], [2.617, 7.138, 6.914], [2.47, 3.67, 6.941], [2.466, 10.653, 6.946], [1.194, 0.858, 6.978], [0.608, 5.737, 7.942], [2.782, 2.943, 8.31], [2.579, 9.88, 8.353], [0.962, 1.572, 8.442], [4.554, 9.163, 8.502], [3.46, 5.901, 8.569], [4.778, 3.401, 8.916], [3.822, 1.074, 8.94], [1.938, 8.168, 9.515], [1.369, 0.097, 9.973], [1.129, 5.521, 9.95], [2.013, 2.736, 10.148], [4.573, 7.384, 11.055], [3.692, 10.037, 11.216], [3.595, 4.712, 11.228], [2.609, 6.62, 11.048], [0.59, 9.23, 11.314], [4.674, 2.02, 11.397], [0.553, 3.944, 11.433], [2.709, 1.22, 11.649], [1.231, 0.095, 12.71], [1.255, 5.487, 12.664], [2.0, 8.113, 12.403], [1.978, 2.829, 12.813], [3.73, 0.86, 13.724], [3.769, 6.226, 13.636], [4.514, 8.853, 13.632], [4.492, 3.568, 13.706], [3.142, 7.792, 14.901], [3.081, 2.468, 14.961], [0.15, 10.428, 14.893], [0.13, 5.155, 14.903], [1.132, 1.628, 15.193], [1.177, 7.03, 15.06], [2.118, 9.645, 15.119], [2.065, 4.353, 15.196], [3.795, 0.892, 16.42], [3.817, 6.259, 16.349], [4.514, 8.915, 16.387], [4.471, 3.573, 16.383], [1.151, 0.121, 17.689], [1.136, 5.513, 17.613], [2.108, 8.179, 17.614], [2.064, 2.807, 17.614], [3.121, 10.037, 17.847], [3.094, 4.698, 17.785], [0.11, 2.0, 17.855], [0.146, 7.402, 17.894], [3.72, 0.927, 19.125], [3.735, 6.284, 19.055], [4.478, 8.967, 19.142], [4.487, 3.593, 19.064], [1.205, 1.667, 20.095], [1.229, 7.052, 20.047], [1.953, 9.697, 20.253], [1.98, 4.328, 20.044]]}}, {"contact_face": "(100)", "contact_strains_percent": [5.2, -6.2], "area_angstrom2": 53.8, "formula": "C157B25Pd52", "electron_barrier_eV": 4.38, "hole_barrier_eV": 0.92, "interface_energy_J_per_m2": 4.24, "k_mesh": [4, 4, 1], "largest_force_eV_per_angstrom": 0.229, "relaxation_settled": true, "thickest_mixed_layer_angstrom": 0.1, "contact_atoms": 77, "contact_atoms_over_3.6_angstrom_from_the_semiconductors": 52, "structure_from_the_learned_potential": {"lattice_angstrom": [[0.0, 7.121, 0.0], [-7.553, 0.0, 0.0], [0.175, 1.239, 34.231]], "species": ["B", "B", "B", "B", "Pd", "Pd", "Pd", "Pd", "Pd", "Pd", "Pd", "Pd", "Pd", "Pd", "Pd", "Pd", "B", "B", "B", "C", "B", "C", "C", "C", "C", "C", "C", "C", "C", "C", "C", "C", "C", "C", "C", "C", "C", "C", "C", "C", "C", "C", "C", "C", "C", "C", "C", "C", "C", "C", "C", "C", "C", "C", "C", "C", "C", "C", "C", "C", "C", "C", "C", "C", "C", "C", "C", "C", "C", "C", "C", "C", "C", "C", "C", "C", "C", "C", "C", "C", "C", "C", "C", "C", "C", "C", "C", "C", "C", "C", "C", "C", "C", "C", "C", "C", "C", "C", "C", "C", "C", "C", "C", "C", "C", "C", "C", "C", "C", "C", "C", "C", "C", "C", "C", "C", "C", "C", "C", "C", "C", "C", "C", "C", "C", "C", "C", "C", "C", "C", "C", "C", "C", "C", "C", "C", "C", "C", "C", "C", "C", "C", "C", "C", "C", "C", "C", "C", "C", "C", "C", "C", "C", "C", "C", "C", "C", "C", "C", "C", "C", "C", "C", "C", "C", "C", "C", "C", "C", "C", "C", "C", "C", "C", "C", "C", "C", "B", "B", "B", "B", "B", "Pd", "Pd", "Pd", "Pd", "Pd", "Pd", "Pd", "Pd", "Pd", "Pd", "Pd", "Pd", "B", "B", "B", "B", "Pd", "Pd", "Pd", "Pd", "Pd", "Pd", "Pd", "Pd", "B", "B", "B", "B", "Pd", "Pd", "Pd", "Pd", "Pd", "Pd", "Pd", "Pd", "Pd", "Pd", "Pd", "Pd", "B", "B", "B", "B", "Pd", "Pd", "Pd", "Pd", "Pd", "Pd", "Pd", "Pd"], "cartesian_positions_angstrom": [[-4.275, 1.504, -12.967], [-0.629, 1.333, -12.933], [-4.568, 4.851, -12.842], [-0.433, 5.144, -12.754], [-6.243, 2.218, -12.617], [-2.543, 5.692, -12.582], [-1.351, 3.195, -12.47], [-5.191, 6.772, -12.504], [-0.316, 7.043, -11.438], [-3.952, 3.452, -11.36], [-6.529, 4.612, -11.288], [-2.899, 0.893, -11.141], [-5.773, 1.095, -10.227], [-1.443, 4.926, -10.167], [-4.426, 5.721, -9.803], [-0.645, 2.212, -9.801], [-2.561, 6.506, -9.635], [-4.889, 2.834, -9.545], [-2.65, 2.773, -9.53], [-3.797, 1.719, -9.398], [-7.15, 5.705, -9.259], [-5.124, 3.67, -8.235], [-2.454, 0.048, -8.206], [-7.472, 7.03, -8.211], [-6.44, 4.513, -8.197], [-1.163, 0.841, -8.188], [-2.582, 3.642, -8.188], [-6.226, 0.752, -8.177], [-3.74, 0.882, -8.146], [-0.085, 3.575, -8.142], [-4.96, 7.091, -8.123], [-3.851, 4.49, -8.126], [-1.304, 4.42, -8.117], [-6.288, 1.78, -6.982], [-5.06, 2.688, -6.956], [-1.236, 1.765, -6.948], [-2.512, 6.246, -6.931], [-7.558, 2.65, -6.943], [-2.525, 2.666, -6.937], [-3.779, 1.81, -6.922], [-1.269, 5.368, -6.921], [-3.781, 5.356, -6.908], [-5.028, 6.209, -6.896], [-6.324, 5.344, -6.888], [-7.553, 6.224, -6.882], [-2.516, 0.011, -5.67], [-6.292, 0.891, -5.678], [-5.044, 3.559, -5.677], [-2.511, 3.552, -5.676], [-1.26, 0.894, -5.661], [-3.772, 4.441, -5.657], [-3.784, 0.899, -5.664], [-0.003, 0.007, -5.66], [-1.262, 4.451, -5.661], [-7.555, 3.553, -5.662], [-5.041, 0.002, -5.652], [-6.298, 4.444, -5.659], [-2.52, 6.236, -4.409], [-5.032, 2.674, -4.413], [-2.519, 2.676, -4.408], [-6.291, 1.783, -4.414], [-1.266, 1.781, -4.405], [-1.259, 5.345, -4.407], [-3.775, 5.34, -4.405], [0.002, 6.235, -4.404], [-3.776, 1.781, -4.405], [-5.04, 6.227, -4.401], [-0.004, 2.666, -4.407], [-6.299, 5.334, -4.402], [0.0, 0.0, -3.147], [-1.259, 4.451, -3.147], [0.0, 3.561, -3.147], [-1.259, 0.89, -3.147], [-5.036, 0.0, -3.147], [-6.294, 4.451, -3.147], [-5.036, 3.561, -3.147], [-6.294, 0.89, -3.147], [-2.518, 0.0, -3.147], [-3.777, 4.451, -3.147], [-2.518, 3.561, -3.147], [-3.777, 0.89, -3.147], [-6.294, 1.78, -1.888], [0.0, 6.231, -1.888], [-6.294, 5.341, -1.888], [0.0, 2.67, -1.888], [-3.777, 1.78, -1.888], [-5.036, 6.231, -1.888], [-3.777, 5.341, -1.888], [-5.036, 2.67, -1.888], [-1.259, 1.78, -1.888], [-2.518, 6.231, -1.888], [-1.259, 5.341, -1.888], [-2.518, 2.67, -1.888], [-5.036, 3.561, -0.629], [-6.294, 0.89, -0.629], [-5.036, 0.0, -0.629], [-6.294, 4.451, -0.629], [-2.518, 3.561, -0.629], [-3.777, 0.89, -0.629], [-2.518, 0.0, -0.629], [-3.777, 4.451, -0.629], [0.0, 3.561, -0.629], [-1.259, 0.89, -0.629], [0.0, 0.0, -0.629], [-1.259, 4.451, -0.629], [-3.777, 5.341, 0.629], [-5.036, 2.67, 0.629], [-3.777, 1.78, 0.629], [-5.036, 6.231, 0.629], [-1.259, 5.341, 0.629], [-2.518, 2.67, 0.629], [-1.259, 1.78, 0.629], [-2.518, 6.231, 0.629], [-6.294, 5.341, 0.629], [-7.553, 2.67, 0.629], [-6.294, 1.78, 0.629], [-7.553, 6.231, 0.629], [-2.518, 0.0, 1.888], [-3.777, 4.451, 1.888], [-2.518, 3.561, 1.888], [-3.777, 0.89, 1.888], [0.0, 0.0, 1.888], [-1.259, 4.451, 1.888], [0.0, 3.561, 1.888], [-1.259, 0.89, 1.888], [-5.036, 0.0, 1.888], [-6.294, 4.451, 1.888], [-5.036, 3.561, 1.888], [-6.294, 0.89, 1.888], [-1.259, 1.78, 3.147], [-2.518, 6.231, 3.147], [-1.259, 5.341, 3.147], [-2.518, 2.67, 3.147], [-6.294, 1.78, 3.147], [-7.553, 6.231, 3.147], [-6.294, 5.341, 3.147], [-7.553, 2.67, 3.147], [-3.777, 1.78, 3.147], [-5.036, 6.231, 3.147], [-3.777, 5.341, 3.147], [-5.036, 2.67, 3.147], [-2.517, 3.571, 4.393], [-1.256, 0.886, 4.4], [-1.263, 4.462, 4.398], [-3.771, 0.888, 4.4], [-7.555, 3.568, 4.408], [0.002, 0.005, 4.404], [-5.041, 3.572, 4.406], [-6.301, 4.459, 4.41], [-5.026, 7.114, 4.414], [-2.519, 0.004, 4.416], [-6.29, 0.883, 4.415], [-3.771, 4.455, 4.422], [-1.266, 1.787, 5.622], [-2.496, 2.672, 5.619], [-3.785, 1.802, 5.649], [-7.548, 2.647, 5.664], [-5.026, 2.658, 5.663], [-1.26, 5.368, 5.666], [-6.285, 5.352, 5.672], [-6.305, 1.767, 5.677], [-5.032, 6.207, 5.682], [-0.027, 6.249, 5.689], [-3.748, 5.336, 5.706], [-2.524, 6.241, 5.715], [-7.514, 3.602, 6.852], [-1.181, 4.438, 6.85], [-3.861, 0.904, 6.875], [-4.962, 3.532, 6.886], [-5.084, 7.108, 6.908], [-2.596, 0.13, 6.911], [-2.368, 3.491, 6.91], [-0.11, 0.055, 6.925], [-6.229, 4.388, 6.911], [-1.354, 0.978, 6.941], [-6.37, 0.839, 6.952], [-3.686, 4.352, 6.981], [-1.681, 2.318, 7.984], [-5.055, 6.347, 8.335], [-6.345, 5.106, 8.334], [-6.294, 1.513, 8.372], [-3.513, 4.971, 8.451], [-0.715, 5.801, 8.533], [-4.441, 2.296, 8.572], [-7.408, 3.122, 8.908], [-3.128, 6.928, 8.948], [-2.409, 3.615, 9.925], [-6.057, 0.078, 9.97], [-4.965, 4.682, 9.954], [-1.068, 1.129, 10.21], [-3.684, 1.389, 11.199], [-7.542, 4.932, 11.206], [-6.297, 2.455, 11.324], [-2.655, 5.945, 11.376], [-0.835, 2.975, 11.52], [-4.266, 3.34, 11.49], [-0.698, 6.795, 11.696], [-4.611, 6.723, 11.765], [-6.368, 0.064, 12.779], [-2.499, 3.586, 12.74], [-1.286, 1.251, 12.914], [-5.03, 4.829, 12.728], [-4.857, 2.267, 13.699], [-1.133, 5.8, 13.758], [-7.361, 3.462, 13.762], [-3.652, 7.018, 13.81], [-1.76, 0.217, 15.009], [-5.51, 3.793, 14.928], [-5.262, 0.538, 15.039], [-1.451, 4.038, 15.015], [-7.34, 1.084, 15.278], [-3.544, 4.635, 15.226], [-2.4, 2.169, 15.31], [-6.164, 5.73, 15.233], [-1.253, 5.821, 16.47], [-5.028, 2.276, 16.42], [-7.412, 3.562, 16.514], [-3.646, 7.102, 16.538], [-6.285, 0.1, 17.661], [-2.52, 3.653, 17.706], [-1.367, 1.175, 17.73], [-5.12, 4.758, 17.68], [-3.442, 1.75, 17.939], [-7.205, 5.333, 17.991], [-6.947, 2.032, 17.979], [-3.158, 5.599, 18.032], [-1.324, 5.91, 19.212], [-5.068, 2.377, 19.159], [-3.812, 7.144, 19.255], [-7.601, 3.556, 19.224], [-7.421, 0.99, 20.084], [-3.666, 4.568, 20.153], [-2.354, 2.211, 20.262], [-6.181, 5.771, 20.155]]}, "structure_relaxed_in_r2scan": {"lattice_angstrom": [[0.0, 7.121, 0.0], [-7.553, 0.0, 0.0], [0.19, 1.26, 34.237]], "species": ["B", "B", "B", "B", "Pd", "Pd", "Pd", "Pd", "Pd", "Pd", "Pd", "Pd", "Pd", "Pd", "Pd", "Pd", "B", "B", "B", "C", "B", "C", "C", "C", "C", "C", "C", "C", "C", "C", "C", "C", "C", "C", "C", "C", "C", "C", "C", "C", "C", "C", "C", "C", "C", "C", "C", "C", "C", "C", "C", "C", "C", "C", "C", "C", "C", "C", "C", "C", "C", "C", "C", "C", "C", "C", "C", "C", "C", "C", "C", "C", "C", "C", "C", "C", "C", "C", "C", "C", "C", "C", "C", "C", "C", "C", "C", "C", "C", "C", "C", "C", "C", "C", "C", "C", "C", "C", "C", "C", "C", "C", "C", "C", "C", "C", "C", "C", "C", "C", "C", "C", "C", "C", "C", "C", "C", "C", "C", "C", "C", "C", "C", "C", "C", "C", "C", "C", "C", "C", "C", "C", "C", "C", "C", "C", "C", "C", "C", "C", "C", "C", "C", "C", "C", "C", "C", "C", "C", "C", "C", "C", "C", "C", "C", "C", "C", "C", "C", "C", "C", "C", "C", "C", "C", "C", "C", "C", "C", "C", "C", "C", "C", "C", "C", "C", "C", "B", "B", "B", "B", "B", "Pd", "Pd", "Pd", "Pd", "Pd", "Pd", "Pd", "Pd", "Pd", "Pd", "Pd", "Pd", "B", "B", "B", "B", "Pd", "Pd", "Pd", "Pd", "Pd", "Pd", "Pd", "Pd", "B", "B", "B", "B", "Pd", "Pd", "Pd", "Pd", "Pd", "Pd", "Pd", "Pd", "Pd", "Pd", "Pd", "Pd", "B", "B", "B", "B", "Pd", "Pd", "Pd", "Pd", "Pd", "Pd", "Pd", "Pd"], "cartesian_positions_angstrom": [[-4.333, 1.554, -13.006], [-0.638, 1.381, -12.955], [-4.513, 4.97, -12.971], [-0.443, 5.181, -12.795], [-6.259, 2.292, -12.614], [-2.53, 5.788, -12.596], [-1.366, 3.252, -12.523], [-5.233, 6.829, -12.524], [-0.34, 7.084, -11.444], [-3.942, 3.545, -11.434], [-6.544, 4.7, -11.306], [-2.903, 0.965, -11.134], [-5.818, 1.204, -10.19], [-1.464, 4.935, -10.199], [-4.43, 5.716, -9.775], [-0.707, 2.226, -9.822], [-2.59, 6.529, -9.639], [-4.788, 2.907, -9.576], [-2.818, 2.852, -9.599], [-3.848, 1.667, -9.416], [-7.197, 5.718, -9.267], [-5.105, 3.675, -8.232], [-2.454, 0.055, -8.207], [-7.47, 7.026, -8.211], [-6.434, 4.505, -8.211], [-1.163, 0.847, -8.183], [-2.591, 3.63, -8.193], [-6.221, 0.749, -8.169], [-3.746, 0.872, -8.148], [-0.08, 3.569, -8.145], [-4.955, 7.079, -8.112], [-3.847, 4.504, -8.109], [-1.303, 4.411, -8.146], [-6.28, 1.777, -6.986], [-5.055, 2.686, -6.962], [-1.235, 1.77, -6.955], [-2.504, 6.25, -6.936], [-7.552, 2.645, -6.951], [-2.532, 2.666, -6.945], [-3.783, 1.796, -6.927], [-1.27, 5.353, -6.934], [-3.777, 5.363, -6.898], [-5.03, 6.2, -6.891], [-6.318, 5.334, -6.897], [-7.553, 6.215, -6.889], [-2.513, 0.012, -5.674], [-6.295, 0.891, -5.675], [-5.043, 3.558, -5.677], [-2.511, 3.555, -5.675], [-1.256, 0.892, -5.667], [-3.77, 4.442, -5.658], [-3.784, 0.895, -5.663], [-0.002, 0.0, -5.665], [-1.258, 4.445, -5.67], [-7.552, 3.548, -5.67], [-5.045, 0.002, -5.656], [-6.301, 4.442, -5.659], [-2.522, 6.236, -4.411], [-5.034, 2.67, -4.41], [-2.518, 2.673, -4.41], [-6.294, 1.785, -4.412], [-1.262, 1.781, -4.41], [-1.262, 5.343, -4.41], [-3.777, 5.337, -4.405], [0.002, 6.23, -4.402], [-3.776, 1.78, -4.405], [-5.035, 6.232, -4.4], [-0.003, 2.669, -4.408], [-6.292, 5.339, -4.401], [0.0, 0.0, -3.147], [-1.259, 4.451, -3.147], [0.0, 3.561, -3.147], [-1.259, 0.89, -3.147], [-5.036, 0.0, -3.147], [-6.294, 4.451, -3.147], [-5.036, 3.561, -3.147], [-6.294, 0.89, -3.147], [-2.518, 0.0, -3.147], [-3.777, 4.451, -3.147], [-2.518, 3.561, -3.147], [-3.777, 0.89, -3.147], [-6.294, 1.78, -1.888], [0.0, 6.231, -1.888], [-6.294, 5.341, -1.888], [0.0, 2.67, -1.888], [-3.777, 1.78, -1.888], [-5.036, 6.231, -1.888], [-3.777, 5.341, -1.888], [-5.036, 2.67, -1.888], [-1.259, 1.78, -1.888], [-2.518, 6.231, -1.888], [-1.259, 5.341, -1.888], [-2.518, 2.67, -1.888], [-5.036, 3.561, -0.629], [-6.294, 0.89, -0.629], [-5.036, 0.0, -0.629], [-6.294, 4.451, -0.629], [-2.518, 3.561, -0.629], [-3.777, 0.89, -0.629], [-2.518, 0.0, -0.629], [-3.777, 4.451, -0.629], [0.0, 3.561, -0.629], [-1.259, 0.89, -0.629], [0.0, 0.0, -0.629], [-1.259, 4.451, -0.629], [-3.777, 5.341, 0.629], [-5.036, 2.67, 0.629], [-3.777, 1.78, 0.629], [-5.036, 6.231, 0.629], [-1.259, 5.341, 0.629], [-2.518, 2.67, 0.629], [-1.259, 1.78, 0.629], [-2.518, 6.231, 0.629], [-6.294, 5.341, 0.629], [-7.553, 2.67, 0.629], [-6.294, 1.78, 0.629], [-7.553, 6.231, 0.629], [-2.518, 0.0, 1.888], [-3.777, 4.451, 1.888], [-2.518, 3.561, 1.888], [-3.777, 0.89, 1.888], [0.0, 0.0, 1.888], [-1.259, 4.451, 1.888], [0.0, 3.561, 1.888], [-1.259, 0.89, 1.888], [-5.036, 0.0, 1.888], [-6.294, 4.451, 1.888], [-5.036, 3.561, 1.888], [-6.294, 0.89, 1.888], [-1.259, 1.78, 3.147], [-2.518, 6.231, 3.147], [-1.259, 5.341, 3.147], [-2.518, 2.67, 3.147], [-6.294, 1.78, 3.147], [-7.553, 6.231, 3.147], [-6.294, 5.341, 3.147], [-7.553, 2.67, 3.147], [-3.777, 1.78, 3.147], [-5.036, 6.231, 3.147], [-3.777, 5.341, 3.147], [-5.036, 2.67, 3.147], [-2.516, 3.57, 4.398], [-1.26, 0.885, 4.4], [-1.263, 4.46, 4.401], [-3.774, 0.889, 4.401], [-7.552, 3.57, 4.409], [-0.001, 0.002, 4.402], [-5.042, 3.566, 4.406], [-6.297, 4.462, 4.41], [-5.028, 7.114, 4.41], [-2.524, 0.002, 4.416], [-6.294, 0.882, 4.41], [-3.774, 4.454, 4.421], [-1.263, 1.785, 5.624], [-2.498, 2.668, 5.629], [-3.79, 1.805, 5.649], [-7.546, 2.648, 5.668], [-5.032, 2.658, 5.662], [-1.263, 5.371, 5.674], [-6.282, 5.35, 5.676], [-6.305, 1.764, 5.672], [-5.033, 6.213, 5.678], [-0.025, 6.246, 5.686], [-3.755, 5.326, 5.707], [-2.535, 6.238, 5.722], [-7.509, 3.603, 6.863], [-1.182, 4.437, 6.855], [-3.865, 0.904, 6.866], [-4.964, 3.534, 6.88], [-5.082, 7.108, 6.911], [-2.599, 0.132, 6.911], [-2.37, 3.497, 6.925], [-0.107, 0.047, 6.916], [-6.23, 4.402, 6.907], [-1.35, 0.983, 6.944], [-6.366, 0.838, 6.943], [-3.698, 4.359, 6.983], [-1.648, 2.296, 8.002], [-5.034, 6.366, 8.341], [-6.343, 5.101, 8.346], [-6.255, 1.542, 8.343], [-3.576, 4.965, 8.445], [-0.711, 5.807, 8.545], [-4.415, 2.308, 8.582], [-7.366, 3.156, 8.943], [-3.11, 6.912, 8.974], [-2.4, 3.7, 9.947], [-6.066, 0.105, 9.976], [-4.978, 4.717, 10.012], [-1.106, 1.205, 10.183], [-3.646, 1.458, 11.25], [-7.534, 4.985, 11.246], [-6.339, 2.449, 11.35], [-2.656, 5.981, 11.417], [-0.845, 3.05, 11.553], [-4.358, 3.352, 11.562], [-0.697, 6.86, 11.692], [-4.589, 6.78, 11.771], [-6.377, 0.061, 12.779], [-2.536, 3.621, 12.772], [-1.215, 1.345, 12.901], [-4.987, 4.903, 12.787], [-4.947, 2.329, 13.727], [-1.2, 5.882, 13.77], [-7.37, 3.597, 13.741], [-3.637, 7.151, 13.786], [-1.755, 0.294, 15.063], [-5.527, 3.869, 14.99], [-5.269, 0.577, 15.039], [-1.479, 4.106, 14.996], [-7.341, 1.176, 15.272], [-3.553, 4.724, 15.234], [-2.428, 2.238, 15.291], [-6.204, 5.8, 15.236], [-1.254, 5.871, 16.494], [-5.027, 2.326, 16.449], [-7.423, 3.61, 16.492], [-3.65, 7.158, 16.521], [-6.273, 0.141, 17.658], [-2.499, 3.684, 17.704], [-1.374, 1.205, 17.71], [-5.128, 4.784, 17.665], [-3.446, 1.813, 17.943], [-7.191, 5.387, 18.012], [-6.958, 2.068, 17.947], [-3.151, 5.628, 17.995], [-1.326, 5.897, 19.228], [-5.088, 2.358, 19.195], [-3.726, 7.199, 19.243], [-7.524, 3.605, 19.222], [-7.507, 1.023, 20.075], [-3.725, 4.613, 20.098], [-2.352, 2.335, 20.266], [-6.162, 5.872, 20.138]]}}], "notes_on_the_results": {"notes": ["the search could add or remove atoms at the chemical potentials given, as if from a reservoir, and the interface energy includes what that gained; had the two crystals been their only source, with pure elements left over, the same cells would give 4.57 J/m², or less if those elements reacted in turn"]}, "run_times": ["structure search with the learned potential PET-MAD, 2 runs (234 to 243 atoms): 1,841 to 1,946 s each on 16 vCPUs (AMD EPYC).", "r²SCAN relaxation in our DFT code, 2 runs (234 to 243 atoms): 588 to 1,192 s each on 16 vCPUs (AMD EPYC, Intel Xeon).", "r²SCAN single point in our DFT code (243 atoms): 2,110 s on 16 vCPUs (Intel Xeon).", "r²SCAN single point in our DFT code (234 atoms): 189 s on 16 vCPUs (AMD EPYC)."]}